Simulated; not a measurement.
{"formula": "Sr2MnZrO6", "space_group": "Fm-3m", "property": "quasiparticle band gap", "method": {"name": "G₀W₀ from r²SCAN, without phonons or spin–orbit coupling, but for the values that name the coupling", "program": "VASP 6.6.1", "known_error": "In our tests on 16 magnetic insulators of 3d metals, G₀W₀ from r²SCAN missed the measured gap, mostly an optical one, by 0.35 eV on average and by 1.1 at worst, and was usually too narrow."}, "notes": ["The d orbitals of Mn are filled as in the ground state, but neither r²SCAN nor G₀W₀ has a U.", "Whether the gap is direct is judged in the zone of the magnetic cell, which is twice as large as the crystal's primitive cell and folds its bands.", "Excitations within a partly filled d shell can absorb light far below this gap.", "VASP gives the quasiparticle levels, in the ground state's magnetic order, and our own scripts extrapolate them in k-points and basis and interpolate them between k-points.", "The remaining notes are on the crystal's structure and ground state.", "r²SCAN+U can choose the wrong magnetic order, or give one to a crystal that really has none."], "caution": "Some of these results are doubtful; see the notes after them.", "values": {"band_gap_eV": 3.67, "gap_type": "indirect, but nearly direct", "least_direct_gap_eV": 3.69, "numerical_error_eV": 0.18, "band_gap_with_spin_orbit_eV": 3.65, "band_gap_in_r²SCAN_eV": 2.37, "quasiparticle_weight_at_valence_top": 0.71, "quasiparticle_weight_at_conduction_bottom": 0.72}, "structure": {"cell": {"a": 7.918}, "sites": [["Sr", "8c", 0.25, 0.25, 0.25], ["Mn", "4a", 0, 0, 0], ["Zr", "4b", 0.5, 0.5, 0.5], ["O", "24e", 0.2394, 0, 0]], "relaxed_in": "r²SCAN+U (U = 1.7 eV on Mn)", "starting_structure": "a calculated one from the Materials Project"}, "ground_state": {"method": "r²SCAN+U", "program": "our DFT code", "energy_above_hull_meV_per_atom": 0, "band_gap_eV": 2.26, "magnetic_order": "antiferromagnetic"}, "notes_on_the_results": {"notes": ["Other k-points, in another valley or along a flat band, lie so near an edge in energy that whether the gap is direct is too close to tell.", "By their charge within the atoms' spheres, at the nearest k-points that were calculated, the states at the top are 44% Mn d and 41% O p, and those at the bottom 68% Mn d and 10% Zr d. In these runs r²SCAN's own gap is 2.37 eV, and these two states lie 2.46 eV apart in it. The electrons' permittivity ε∞, in the RPA on r²SCAN's orbitals, is 5.4 on the finest mesh, and 6.0 on the one before. The quasiparticles' weights Z are 0.71 at the top and 0.72 at the bottom.", "Convergence: meshes of 2, 8 and 18 k-points, with the screening and the empty bands cut off at 100 eV, put the two edge states 3.88 eV apart. Extrapolating the mesh changes that by +0.01 eV, and extrapolating the basis by −0.23 eV. These steps are numerical, and only their sum is G₀W₀'s gap. The basis's effect was found on a coarse mesh, in the chemical cell with parallel spins, with cutoffs of up to 400 eV, and carried to these states by a fit on their orbitals. The gap's numerical error is about ±0.18 eV, mostly from the basis.", "With spin–orbit coupling and the spins along c, the gap is 3.65 eV. The shifts are those of like states in self-consistent r²SCAN+U, at the edges' k-points and others near them in energy. That run has a U of 4 eV, starts from the collinear filling of the d orbitals, and tries no other.", "The remaining notes are on the crystal's structure and ground state.", "In rougher runs, whose k-points may differ, another magnetic order lies only 0.7 meV per Mn above the one that is given, and has a gap in r²SCAN+U that is about 0.5 eV wider."]}, "run_times": {"this_property": ["Our DFT code, r²SCAN+U single point with band energies (20 atoms, 216 k-points, bands at 4 k-points, spin-polarised): 33 s on 4 vCPUs (Intel Xeon 6975P-C)."]}}